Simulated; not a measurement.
{"formula": "C2H7N7", "space_group": "Pnma", "property": "band gap under pressure", "method": {"name": "r²SCAN+rVV10, from cells of slightly less and more volume with the shape and atoms relaxed, at 0 K", "program": "dft", "known_error": "In our tests of r²SCAN on nine mostly stiff crystals without moments, the gap's dE/d ln V was on average 1.0 eV from the measured one and its dE/dP 7 meV per GPa, though a soft crystal's error per GPa can be many times that."}, "notes": ["Its molecules, chains or layers are only weakly bound to one another, so the modulus, and any slope per GPa, is rough.", "The remaining notes are on the crystal's structure and ground state.", "In a crystal of molecules, the gap in r²SCAN+rVV10 was typically 35 to 45% narrower than by G₀W₀ in our tests."], "values": {"gap_slope_with_pressure_meV_per_GPa": -286, "gap_slope_with_log_volume_eV": 3.44, "least_direct_gap_slope_with_log_volume_eV": 3.44, "hydrostatic_bulk_modulus_GPa": 12.0}, "structure": {"cell": {"a": 13.314, "b": 6.168, "c": 7.444}, "sites": [["C", "4c", 0.0141, 0.25, 0.1562], ["C", "4c", 0.0879, 0.25, 0.3066], ["H", "4c", 0.0514, 0.25, 0.0263], ["H", "4c", 0.1021, 0.25, 0.5791], ["H", "4c", 0.2077, 0.25, 0.1401], ["H", "4c", 0.2359, 0.25, 0.3731], ["H", "4c", 0.4783, 0.25, 0.0039], ["H", "8d", 0.0338, 0.6068, 0.8344], ["N", "4c", 0.0539, 0.25, 0.4722], ["N", "4c", 0.1846, 0.25, 0.2711], ["N", "4c", 0.2186, 0.25, 0.7319], ["N", "4c", 0.2542, 0.25, 0.8966], ["N", "4c", 0.2954, 0.25, 0.62], ["N", "4c", 0.3527, 0.25, 0.8862], ["N", "4c", 0.3786, 0.25, 0.7152]], "relaxed_in": "r²SCAN+rVV10", "starting_structure": "a measured one from the Crystallography Open Database"}, "ground_state": {"method": "r²SCAN+rVV10", "program": "dft", "energy_above_hull_meV_per_atom": 190, "band_gap_eV": 5.17, "magnetic_order": "none"}, "notes_on_the_results": {"notes": ["With 2% less and more volume (steps of 0.02 in ln V), and the shape and atoms relaxed, the pressure changes by +0.26 and −0.22 GPa, which is a bulk modulus of 12.0 GPa. Each 1% of volume changes a by 0.44%, b by 0.58% and c by −0.02%.", "The r²SCAN+rVV10 gap changes by −70 meV when squeezed and by +67 meV when stretched, so dE/d ln V is 3.44 eV and dE/dP is −286.2 meV per GPa.", "The gap stays direct, so the least direct gap has nearly the same slope.", "The remaining notes are on the crystal's structure and ground state.", "Its volume ends 9% smaller and its cell's b ends 7% shorter than in the measured structure from which it began. The calculation leaves out thermal and zero-point expansion."]}, "run_times": {"this_property": ["r²SCAN+rVV10 relaxation in a fixed cell, 6 runs (64 atoms, 64 k-points): from 25 s (1 step) to 72 s (7 steps) on 16 vCPUs (Intel Xeon), summing to 4.9 min.", "r²SCAN+rVV10 single point with band energies, 3 runs (64 atoms, 18 k-points, bands at 33 k-points): 17 to 27 s each on 16 vCPUs (Intel Xeon), summing to 69 s.", "Together these used 96 vCPU-minutes."]}}